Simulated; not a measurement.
{"formula": "V2Se3S", "space_group": "P-6m2", "property": "magnetic ground state among collinear orders", "method": {"name": "r²SCAN+rVV10", "program": "dft", "known_error": "On metals of V to Ni other than oxides and halides in our tests, it told rightly whether a magnet has a net moment or is an antiferromagnet in 82 of 96, made strong magnets' net moments 14% too large on average, and gave moments to 13 of 22 that have no magnetic order. Its competing phases and elements may have used any of our builds. Put on one zero, their energies agreed within 0.13 meV per atom in nine of ten, but about one magnetic run in fifty ended in another state."}, "notes": ["The moments are spins alone, and a site's is that within a sphere whose radius is about 0.4 of its atom's shortest bond.", "A label such as V1 counts that element's sites, in the structure's order.", "The polarisation is averaged over about 0.1 eV.", "Moments that are too large can reverse the polarisation's sign, as they do in iron.", "In our tests, without rVV10, r²SCAN made most magnetic metals' net moments too large, a few by over half. A weak moment can be several times too large, and even a large one may not be real."], "caution": "Some of these results are doubtful; see the notes after them.", "structure": {"cell": {"a": 3.295, "c": 25.325}, "sites": [["V", "1a", 0, 0, 0], ["V", "1b", 0, 0, 0.5], ["V", "2h", "1/3", "2/3", 0.2452], ["Se", "2g", 0, 0, 0.1824], ["Se", "2g", 0, 0, 0.3081], ["Se", "2h", "1/3", "2/3", 0.4371], ["S", "2h", "1/3", "2/3", 0.0574]], "relaxed_in": "r²SCAN+rVV10", "starting_structure": "a calculated one from the Alexandria database"}, "values": {"magnetic_order": "ferrimagnetic", "kind_of_order_is_decided_in_this_method": false, "net_moment_μB_per_formula_unit": 0.02, "magnetisation_T": 0.002, "site_moments_μB": {"V1": 1.01, "V2": 1.02, "V3": -1.02, "Se1": 0.09, "Se2": 0.09, "Se3": -0.09, "S": -0.08}, "spin_polarisation_at_fermi_level_percent": 18, "list_of_orders": [{"order": "the ground state's order (spins opposed in none of the V1–V1 pairs at 3.30 Å, all of the V1–V3 pairs at 6.50 Å and all of the V2–V3 pairs at 6.73 Å)", "energy_meV_per_magnetic_atom": -1.4}, {"order": "spins opposed in none of the V1–V1 pairs at 3.30 Å, all of the V1–V3 pairs at 6.50 Å and none of the V2–V3 pairs at 6.73 Å", "energy_meV_per_magnetic_atom": -0.8}, {"order": "spins opposed in none of the V1–V1 pairs at 3.30 Å, none of the V1–V3 pairs at 6.50 Å and all of the V2–V3 pairs at 6.73 Å", "energy_meV_per_magnetic_atom": -0.8}, {"order": "parallel spins", "energy_meV_per_magnetic_atom": 0}]}, "ground_state": {"method": "r²SCAN+rVV10", "program": "dft", "energy_above_hull_meV_per_atom": 32}, "notes_on_the_results": {"notes": ["By their coarse meshes of k-points, the list's energies can be several meV off.", "The magnetic order is undecided, since the lowest states are too close to rank with confidence. One of them has a net moment of 1.0 μB per formula unit, and the values are for another. Its opposed V moments are equal, as in an antiferromagnet, and it counts as ferrimagnetic only because no symmetry relates their sites. Spins are parallel out to 5.71 Å, and opposed in all of the V1–V3 pairs at 6.49 Å and in none of the V1–V1 pairs at 6.59 Å.", "This is the lowest state found from 11 collinear starts. The list's distances and energies, per V, are from rougher runs with fewer k-points, on the structure relaxed from parallel spins. With the two compared states relaxed and with the full k-points, this state lies 1.3 meV per V below parallel spins. The list leaves out further states, from −0.7 up.", "The V ions lie on a symmetry axis and, by a rough count from the net moment, may have their d level partly filled, and no run started from a Jahn–Teller distortion that alternates from ion to ion. So r²SCAN+rVV10 could have missed a gap that needs such a distortion, or an order of the orbitals or charges.", "It isn't a half-metal: the spin of the negative moments has a gap of 0.15 eV, but the Fermi level lies 0.07 eV below it.", "The ground state's bands, in r²SCAN+rVV10, touch or overlap only slightly, and that functional can close a real gap."]}}